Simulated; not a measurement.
{"formula": "Ba7Sr8", "space_group": "P4_2/mnm", "property": "electric field gradients and quadrupole couplings", "method": {"name": "r²SCAN", "program": "dft", "known_error": "In our tests on 74 crystals, none a known magnet or with a U, 83 quadrupole couplings lay typically 10% from the measured ones, but small ones can be far off, and in four salts with nearly degenerate d orbitals Fe's Mössbauer splittings were mostly 1.6 to 3 times too large."}, "notes": ["The gradients are for atoms at rest. Vzz is the tensor's principal value of largest size. A coupling is the size of eQVzz/h, for the isotope's tabulated quadrupole moment Q (Stone, IAEA, INDC(NDS)-0833, 2021). A site's number counts its element's sites in the structure's order."], "caution": "Some of these results are doubtful; see the notes after them.", "structure": {"cell": {"a": 15.202, "c": 8.044}, "sites": [["Ba", "2a", 0, 0, 0], ["Ba", "4f", 0.3981, 0.3981, 0], ["Ba", "8i", 0.0611, 0.7348, 0], ["Sr", "8i", 0.1313, 0.4673, 0], ["Sr", "8j", 0.1862, 0.1862, 0.2511]], "relaxed_in": "r²SCAN", "starting_structure": "a calculated one from the Alexandria database"}, "values": {"sites": {"Ba1": {"Vzz_1e21_V_per_m2": 8.55, "asymmetry": 0.14, "Vzz_axis": "at right angles to c", "isotope": "137Ba", "quadrupole_coupling_size_MHz": 48.8, "highest_NQR_line_MHz": 24.5}, "Ba2": {"Vzz_1e21_V_per_m2": -3.71, "asymmetry": 0.92, "Vzz_axis": "along c", "isotope": "137Ba", "quadrupole_coupling_size_MHz": 21.2, "highest_NQR_line_MHz": 12.0}, "Ba3": {"Vzz_1e21_V_per_m2": 4.88, "asymmetry": 0.2, "Vzz_axis": "at right angles to c", "isotope": "137Ba", "quadrupole_coupling_size_MHz": 27.9, "highest_NQR_line_MHz": 14.0}, "Sr1": {"Vzz_1e21_V_per_m2": 2.15, "asymmetry": 0.16, "isotope": "87Sr", "quadrupole_coupling_size_MHz": 15.9, "highest_NQR_line_MHz": 2.64}, "Sr2": {"Vzz_1e21_V_per_m2": 1.22, "asymmetry": 0.79, "isotope": "87Sr", "quadrupole_coupling_size_MHz": 9.03, "highest_NQR_line_MHz": 1.43}}}, "ground_state": {"method": "r²SCAN", "program": "dft", "energy_above_hull_meV_per_atom": 42, "magnetic_order": "antiferromagnetic"}, "notes_on_the_results": {"notes": ["At Sr1 and Sr2, a coarser mesh of k-points may change the gradient by up to a quarter, or by 0.04 × 10²¹ V/m² where it is small.", "The gradients are those of the magnetic state, whose order, uneven filling of the orbitals or slight distortion can give a site a gradient or an asymmetry that the structure's symmetry forbids. Where it makes a site's atoms differ, the largest is given. Vzz runs from +3.01 to +4.88 at Ba3 and from +1.48 to +2.15 at Sr1. An NQR line leaves out the hyperfine field of that order, which would split it.", "Where the asymmetry is near 1, Vzz's sign and axis say little.", "The remaining notes are on the crystal's structure and ground state.", "DFT often gives a metal weak moments that the real one lacks, so this one's may not be real.", "In its magnetic order, a distortion strains the crystal by up to 0.2% and shifts atoms by up to 0.07 Å, which is averaged out in the structure that is given."]}, "run_times": {"this_property": ["r²SCAN single point with electric field gradients, with its SCF unconverged, 4 runs (30 atoms, spin-polarised): from 34 min (45 k-points) to 91 min (60 k-points) on 16 vCPUs (Intel Xeon), summing to 4.0 h.", "r²SCAN single point with electric field gradients, 2 runs (30 atoms, spin-polarised): 61 min (45 k-points) and 75 min (60 k-points) on 32 vCPUs (Intel Xeon).", "Together these used 136 vCPU-hours."]}}